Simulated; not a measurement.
{"title": "Ag dissolved in CsCl-type RuSi", "series": ["Ag in silicides, between the sites", "Ag in silicides, on a metal's site", "Ag in silicides, on a non-metal's site", "Guests in CsCl-type RuSi, between the sites", "Guests in CsCl-type RuSi, on the Ru site", "Guests in CsCl-type RuSi, on the Si site"], "method": "Plane-wave PAW DFT in our DFT code, in a neutral periodic cell of the ideal crystal, of fixed size, at 0 K, with no zero-point energy or spin–orbit coupling. The learned potentials PET-MAD-S 1.6 and PET-OMat-S 1.0 proposed starting structures, and give none of the values. r²SCAN relaxed them with quicker settings: a 2×2×2 k-mesh, a smearing of 0.2 eV, coarser grids, larger cores for a host's late metals, and plane waves that fade out around 390 eV. r²SCAN's energies are single points at those structures, on a 6×6×6 mesh (interpolated from a coarser one) with that cutoff at 450 eV and a search for lower electronic and magnetic states, and are extrapolated from a smearing of 0.1 eV to none. PBEsol, RPBE and optB86b-vdW gave single points on the coarse mesh, with spin only where r²SCAN has moments and with those structures stretched to each one's own lattice, and take r²SCAN's correction for the mesh.", "definitions": "A solution energy is that of putting one guest atom in the crystal, and is positive where that costs energy. The guest comes from face-centred cubic Ag. A removed host atom goes to a reservoir at either of two limits. Each is where the host meets that pure element (hexagonal close-packed Ru; diamond-cubic Si) or, if that comes first, where the other element's vacancies cost nothing. Each method has its own limits, which are named as in r²SCAN. These are outer bounds, which ignore antisites, the host's other compounds and any that the guest would form. A relaxation volume is by how much the defect would swell a free crystal, from the cell's pressure. The strain energy is roughly what that swelling would take off the solution energy, and hasn't been taken off. A route's highest saddle includes the making of any vacancy, and so is its activation energy in equilibrium, along its easiest direction. Routes and sites that aren't listed aren't compared, and may be lower.", "known_errors": "These solution energies haven't been checked against measurements. Interstitials' barriers in compounds haven't been checked against measurements. In compounds, activation energies were on average 51% off the measured ones, and 9 of 10 were too high. That misses our mark for the values. In tests, a final mesh 1.6 times as dense moved 9 solution energies by 0.03 eV on average (0.9% of their size, and 0.06 eV at most). Cells of twice the size moved 15 solution energies by 0.05 eV on average (1.4% of their size, and 0.19 eV at most). VASP in our DFT code's place moved 9 solution energies by 0.01 eV on average (0.3% of their size, and 0.03 eV at most).", "doubts": ["Some of these results are doubtful; see the notes after them."], "host": {"name": "CsCl-type RuSi", "structure": "CsCl type", "space_group": "Pm-3m (221)", "r²SCAN lattice constants, Å": [2.914, 2.914, 2.914], "r²SCAN bulk modulus, GPa": 279, "supercell": "108 sites, at least 12.36 Å from their images", "formation energy, eV per atom": {"r²SCAN": -0.65, "PBEsol": -0.71, "RPBE": -0.6, "optB86b-vdW": -0.59}, "r²SCAN mean Bader charges, e": {"Ru": -0.78, "Si": 0.78}, "r²SCAN chemical potentials, in eV from the pure elements'": {"Si-rich": {"Ru": -1.3, "Si": 0.0}}}, "sites": {"on the Ru site": {"solution energy, eV": {"against pure Ru": {"r²SCAN": 4.22, "PBEsol": 3.71, "RPBE": 3.73, "optB86b-vdW": 3.66}, "Ru-rich (where Si vacancies cost nothing)": {"r²SCAN": 3.19, "PBEsol": 3.2, "RPBE": 3.0, "optB86b-vdW": 3.08}, "Si-rich": {"r²SCAN": 2.92, "PBEsol": 2.28, "RPBE": 2.53, "optB86b-vdW": 2.48}}, "agreement": "r²SCAN, PBEsol, RPBE and optB86b-vdW put its value against pure Ru from 3.66 to 4.22 eV, a spread of 13% of r²SCAN's value.", "in r²SCAN": {"guest's nearest atoms' distances, Å": {"Si": [2.62, 2.62, 2.62, 2.62, 2.62, 2.62, 2.62, 2.62], "Ru": [2.91, 2.91, 2.91, 2.91, 2.91, 2.91]}, "guest's Bader charge, e": -0.24, "guest's Bader volume, Å³": 14.2, "guest's moment, μB": 0.0, "relaxation volume, Å³": 6.6, "those distances in the perfect crystal, Å": {"Si": [2.52, 2.52, 2.52, 2.52, 2.52, 2.52, 2.52, 2.52], "Ru": [2.91, 2.91, 2.91, 2.91, 2.91, 2.91]}, "guest's distance from the site, Å": 0.0, "largest move of a host atom, Å": 0.09, "strain energy of the fixed cell, eV": 0.03, "atoms around the guest (x y z from it, Å)": "Si -1.51 1.51 -1.51; Si -1.51 -1.51 -1.51; Si -1.51 -1.51 1.51; Si -1.51 1.51 1.51; Si 1.51 1.51 1.51; Si 1.51 1.51 -1.51; Si 1.51 -1.51 -1.51; Si 1.51 -1.51 1.51; Ru -2.91 0.00 0.00; Ru 0.00 2.91 0.00; Ru 0.00 -2.91 0.00; Ru 2.91 0.00 0.00; Ru 0.00 0.00 -2.91; Ru 0.00 0.00 2.91"}}, "on the Si site": {"solution energy, eV": {"against pure Si": {"r²SCAN": 2.2, "PBEsol": 2.4, "RPBE": 2.27, "optB86b-vdW": 2.13}, "Ru-rich (where Si vacancies cost nothing)": {"r²SCAN": 1.93, "PBEsol": 1.48, "RPBE": 1.79, "optB86b-vdW": 1.53}, "Si-rich": {"r²SCAN": 2.2, "PBEsol": 2.4, "RPBE": 2.27, "optB86b-vdW": 2.13}}, "agreement": "r²SCAN, PBEsol, RPBE and optB86b-vdW put its value against pure Si from 2.13 to 2.40 eV, a spread of 12% of r²SCAN's value.", "in r²SCAN": {"guest's nearest atoms' distances, Å": {"Ru": [2.64, 2.64, 2.64, 2.64, 2.64, 2.64, 2.64, 2.64], "Si": [2.89, 2.89, 2.89, 2.89, 2.89, 2.89]}, "guest's Bader charge, e": -0.01, "guest's Bader volume, Å³": 12.9, "guest's moment, μB": 0.0, "relaxation volume, Å³": 4.7, "those distances in the perfect crystal, Å": {"Ru": [2.52, 2.52, 2.52, 2.52, 2.52, 2.52, 2.52, 2.52], "Si": [2.91, 2.91, 2.91, 2.91, 2.91, 2.91]}, "guest's distance from the site, Å": 0.0, "largest move of a host atom, Å": 0.12, "strain energy of the fixed cell, eV": 0.01, "atoms around the guest (x y z from it, Å)": "Ru -1.52 -1.52 -1.53; Ru -1.52 -1.52 1.53; Ru 1.52 -1.52 1.53; Ru 1.52 1.52 1.53; Ru 1.52 -1.52 -1.53; Ru -1.52 1.52 -1.53; Ru 1.52 1.52 -1.53; Ru -1.52 1.52 1.53; Si 0.00 0.00 -2.89; Si 0.00 0.00 2.89; Si 2.89 0.00 0.00; Si -2.89 0.00 0.00; Si 0.00 -2.89 0.00; Si 0.00 2.89 0.00"}}, "added, as an interstitial": {"solution energy, eV": {"r²SCAN": 8.27, "PBEsol": 8.19, "RPBE": 7.62, "optB86b-vdW": 7.62}, "agreement": "r²SCAN, PBEsol, RPBE and optB86b-vdW put it from 7.62 to 8.27 eV, a spread of 8% of r²SCAN's value.", "in r²SCAN": {"form": "The guest is on a site of Si, 0.16 Å from its centre. An atom of Si (2.6 Å from the guest) lies off the sites, 2.12 Å from an atom of Si.", "guest's nearest atoms' distances, Å": {"Si": [2.63, 2.71, 2.95, 2.97, 2.98, 2.98, 2.98], "Ru": [2.67, 2.67, 2.7, 2.7, 2.7, 2.7, 2.71, 2.71]}, "guest's moment, μB": 0.0, "relaxation volume, Å³": 29.0, "atoms around the guest (x y z from it, Å)": "Si 0.00 1.32 2.28; Ru -1.61 -1.63 1.37; Ru 1.61 -1.63 1.37; Ru 1.55 1.44 -1.67; Ru -1.55 1.44 -1.67; Ru 1.93 1.45 1.23; Ru -1.93 1.45 1.23; Ru 1.51 -1.57 -1.62; Ru -1.51 -1.57 -1.62; Si 0.00 2.71 -0.03; Si 0.00 -0.72 2.86; Si 0.00 -2.97 -0.13; Si -2.97 -0.13 -0.18; Si 2.97 -0.13 -0.18; Si 0.00 -0.04 -2.98", "strain energy of the fixed cell, eV": 0.55}}}, "compared": {"Ru-rich (where Si vacancies cost nothing)": {"lowest of these sites": {"r²SCAN": "Si site", "PBEsol": "Si site", "RPBE": "Si site", "optB86b-vdW": "Si site"}, "each route's highest saddle over the guest on its lowest site, eV": {"as an interstitial": {"r²SCAN": 8.02, "PBEsol": 8.14, "RPBE": 7.37, "optB86b-vdW": 7.57}, "by Ru vacancies": {"r²SCAN": 5.66, "PBEsol": 6.66, "RPBE": 5.42, "optB86b-vdW": 6.09}, "by Si vacancies": {"r²SCAN": 2.7, "PBEsol": 2.71, "RPBE": 2.3, "optB86b-vdW": 2.39}}, "lowest of these routes": {"r²SCAN": "by Si vacancies", "PBEsol": "by Si vacancies", "RPBE": "by Si vacancies", "optB86b-vdW": "by Si vacancies"}}, "Si-rich": {"lowest of these sites": {"r²SCAN": "Si site", "PBEsol": "Ru site", "RPBE": "Si site", "optB86b-vdW": "Si site"}, "each route's highest saddle over the guest on its lowest site, eV": {"as an interstitial": {"r²SCAN": 7.75, "PBEsol": 7.33, "RPBE": 6.9, "optB86b-vdW": 6.97}, "by Ru vacancies": {"r²SCAN": 4.85, "PBEsol": 4.01, "RPBE": 4.01, "optB86b-vdW": 4.28}, "by Si vacancies": {"r²SCAN": 2.97, "PBEsol": 3.74, "RPBE": 2.77, "optB86b-vdW": 3.0}}, "lowest of these routes": {"r²SCAN": "by Si vacancies", "PBEsol": "by Si vacancies", "RPBE": "by Si vacancies", "optB86b-vdW": "by Si vacancies"}}}, "notes_on_the_results": {"doubts": ["In r²SCAN the guest and a vacancy on the Ru sites still attract by 0.26 eV when 5.05 Å apart. If that comes from the cell's size, that site's solution, binding and activation energies are off by up to as much.", "In r²SCAN the guest and a vacancy on the Si sites still repel by 0.51 eV when 5.05 Å apart. If that comes from the cell's size, that site's solution, binding and activation energies are off by up to as much.", "The route as an interstitial has doubts, which its own record lists.", "The route by Ru vacancies has doubts, which its own record lists.", "The route by Si vacancies has doubts, which its own record lists."]}, "run_times": ["r²SCAN relaxation of the perfect supercell, in our DFT code (108 atoms): 90 s on 16 vCPUs (Intel Xeon).", "r²SCAN single points at the full cutoff, on the fine mesh with a search for lower electronic states, and on the coarse mesh, in our DFT code, 5 runs (108 to 109 atoms): 42 to 52 s each on one H100.", "single points in PBEsol, RPBE, optB86b-vdW, in our DFT code, 4 runs (108 to 109 atoms): 10 to 19 s each on one H100.", "relaxations of a reference crystal or molecule in each functional, in our DFT code, 8 runs (1 to 8 atoms): 6 to 16 s each on 8 vCPUs (AMD EPYC, Intel Xeon).", "a search for single sites' forms with the learned potential PET-OMat-S 1.0, which only proposes structures, 2 runs (108 atoms): 31 to 32 s each on 4 vCPUs (Intel Xeon).", "r²SCAN relaxations of one site, in our DFT code, 2 runs (108 atoms): 52 to 66 s each on 8 vCPUs (AMD EPYC 9755).", "a search for forms and paths with the learned potential PET-OMat-S 1.0, which only proposes structures (109 atoms): 4,431 s on 8 vCPUs (AMD EPYC).", "a stretch of the search for the lowest path, which is many r²SCAN relaxations and elastic bands, in our DFT code (109 atoms): 473 s on one H100."]}